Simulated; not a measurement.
{"formula": "Ti3NiPd2", "space_group": "Cmmm", "property": "magnetic ground state among collinear orders", "method": {"name": "r²SCAN", "program": "dft", "known_error": "On metals with no moment on V to Ni or in an f shell in our tests, it told rightly whether a magnet has a net moment or is an antiferromagnet in 4 of 7, gave moments to 7 of 18 that have no magnetic order, and made weak magnets' moments several times too large. Its competing phases and elements may have used any of our builds. Put on one zero, their energies agreed within 0.13 meV per atom in nine of ten, but about one magnetic run in fifty ended in another state."}, "notes": ["The moments are spins alone, and a site's is that within a sphere whose radius is about 0.4 of its atom's shortest bond.", "A label such as Ti1 counts that element's sites, in the structure's order.", "r²SCAN can give a metal moments that are too large, or that the real one lacks, and can choose the wrong order."], "caution": "Some of these results are doubtful; see the notes after them.", "structure": {"cell": {"a": 3.966, "b": 11.933, "c": 7.48}, "sites": [["Ti", "4k", 0, 0, 0.2451], ["Ti", "8n", 0, 0.3299, 0.236], ["Ni", "4i", 0, 0.1677, 0], ["Pd", "2b", 0.5, 0, 0], ["Pd", "2c", 0.5, 0, 0.5], ["Pd", "4j", 0, 0.1669, 0.5]], "relaxed_in": "r²SCAN", "starting_structure": "a calculated one from the Alexandria database"}, "values": {"magnetic_order": "antiferromagnetic", "kind_of_order_is_decided_in_this_method": false, "net_moment_μB_per_formula_unit": 0.0, "site_moments_μB": {"Ti1": [0.55, -0.55], "Ti2": [0.55, -0.55]}, "list_of_orders": [{"order": "the ground state's order (spins opposed in all of the Ti2–Ti2 pairs at 3.53 Å, all of the Ti1–Ti1 pairs at 3.81 Å and none of the Ti1–Ti2 pairs at 3.94 Å)", "energy_meV_per_magnetic_atom": -4.9}, {"order": "spins opposed in none of the Ni–Ti2 pairs at 2.62 Å, none of the Ni–Ti1 pairs at 2.71 Å, none of the Ti2–Ti2 pairs at 3.53 Å, all of the Ti1–Ti1 pairs at 3.81 Å and none of the Ti1–Ti2 pairs at 3.94 Å (0.3 μB on Ni)", "energy_meV_per_magnetic_atom": -1.7}, {"order": "parallel spins (0.4 μB on Ni)", "energy_meV_per_magnetic_atom": 0}, {"order": "spins opposed in all of the Ni–Ti2 pairs at 2.62 Å, none of the Ni–Ti1 pairs at 2.71 Å, none of the Ti2–Ti2 pairs at 3.53 Å, none of the Ti1–Ti1 pairs at 3.81 Å and all of the Ti1–Ti2 pairs at 3.94 Å (0.3 to 0.6 μB on Ti and 0.2 μB on Ni)", "energy_meV_per_magnetic_atom": 17.9}]}, "ground_state": {"method": "r²SCAN", "program": "dft", "energy_above_hull_meV_per_atom": 50}, "notes_on_the_results": {"notes": ["By their coarse meshes of k-points, the list's energies can be several meV off.", "The magnetic order is undecided, since the lowest states are too close to rank with confidence. One of them has a net moment of 2.6 μB per formula unit, and the values are for another. Spins are parallel out to 2.84 Å, and opposed in all of the Ti2–Ti2 pairs at 3.53 Å and in all of the Ti1–Ti1 pairs at 3.67 Å. The spins form alternating (001) layers, 3.6 to 3.9 Å apart.", "This is the lowest state found from 63 collinear starts. The list's distances and energies, per Ti, are from rougher runs with fewer k-points, on the structure relaxed from parallel spins. With the full k-points, and relaxed only where that promised a gain, this state lies 1.9 meV per Ti below parallel spins. Relaxing this order promised next to no gain, so its structure is the one to which the parallel start relaxed. The list leaves out further states, from +11.4 up."]}}